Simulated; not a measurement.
{"material": "Nb(110) on Zr-ended Zr₂SnC(0001) (211 MAX structure)", "family": "metal films on conducting carbides and nitrides", "design": {"metal": "Nb(110)", "substrate": "Zr2SnC(0001):Zr"}, "interface": "Nb(110) on Zr-ended Zr₂SnC(0001) (211 MAX structure)", "metal_structure": "bcc", "model": "A clean film on a clean face, at 0 K. It is strained to a common cell with at least six of its atoms to a layer, and never to a smaller one or a multiple of that, even where the two lattices match, so it usually meets the face at many different sites. The work of adhesion is the work to part them, or twice the metal's surface energy if that is less. The contact angle follows from it by the Young–Dupré equation.", "method": "r²SCAN+rVV10 with PAW at 450 eV, in the DFT code. The learned potential PET-MAD searched for the face's reconstruction and the film's placing, and DFT relaxed the lowest that it found, with the ceramic's lower half held and the film's outer layers rigid. There is no dipole correction. Each material's crystal and surface energy, and an insulator's band edges, were calculated once beforehand, and aren't among this design's timed runs.", "check_against_measurements": {"summary": "The work of adhesion was compared with published wetting, mostly read at second hand (Samsonov 1980, Xiao 1996, Nicholas 1998, Frage 2002, and others). Nearly all is of liquid drops, whose works were divided by 0.78, the median ratio of the liquids' measured tensions to the calculated surface energies. Only six pairs on these crystals were scored, too few for a verdict. Changes between Ag, Cu, Co and Ni on TiN were 0.89 J/m² off, against 1.68 for predicting none. The one change of substrate was 2.7 J/m² off, against a single doubtful angle for Co on ZrN, so the least change is supported only for a change of metal. On TiN and TiC, Ag, Cu, Co and Sn came out 0.5 to 1.2 J/m² too high. Pairs that reacted in the laboratory or were disputed were left out, though some are allowed here, such as Co on TiC. The angle was not scored, and the height is unchecked. Those six are all on the rock salt structure. Two that were found later, Cu on Mo₂C and Ag on Ti₂SnC, were missed by 0.1 and 0.2 J/m². The second was calculated to wet fully, so its value is just twice silver's surface energy. The other structures are unchecked, as are films of Sb, Bi and compounds.", "properties": {"work of adhesion": {"bar": "missed, with an error in a change of 1.30 J/m² where at most 0.45 was allowed, on 4 independent changes where 8 were needed", "least_change_taken_as_resolved": "1.5 J/m²"}}}, "warnings": ["This face's ending names its highest atoms, or an ionic crystal's highest cation, which needn't make up its whole outer plane."], "caution": "Some of these results are doubtful; see the notes after them.", "work_of_adhesion_J_per_m2": 3.84, "work_to_part_J_per_m2": 3.84, "work_to_part_before_sides_relax_J_per_m2": 3.97, "work_to_part_by_PET_MAD_J_per_m2": 3.37, "given_back_as_sides_relax_J_per_m2": {"film": 0.1, "ceramic": 0.03}, "contact_angle_degrees": 57, "metal_surface_energy_J_per_m2": 2.48, "ceramic_surface_energy_mean_of_both_faces_J_per_m2": 2.14, "first_layer_above_highest_ceramic_atom_angstrom": 2.64, "first_layer_to_nearest_ceramic_atom": {"Nb–Sn": {"least_angstrom": 7.68, "mean_angstrom": 7.71, "film_atoms": 6, "film_atoms_near_the_least": 6, "near_means_within_angstrom": 0.35}, "Nb–Zr": {"least_angstrom": 2.82, "mean_angstrom": 2.99, "film_atoms": 6, "film_atoms_near_the_least": 6, "near_means_within_angstrom": 0.35}, "Nb–C": {"least_angstrom": 3.95, "mean_angstrom": 4.1, "film_atoms": 6, "film_atoms_near_the_least": 6, "near_means_within_angstrom": 0.35}}, "in_the_top_angstrom_of_a_cell_of_the_bare_face": "1 Zr", "area_angstrom2": 49.0, "film_principal_strains": [0.0423, 0.0212], "angle_as_laid_between_film_shortest_in_plane_bond_and_face_shortest_repeat_degrees": 19.1, "k_mesh": [5, 3, 1], "crystals": ["Zr₂SnC is indexed in P63/mmc, with a = 3.366 Å, c = 14.620 Å, as DFT relaxed it. It started from the Materials Project's entry mp-4613, which PET-MAD relaxed first."], "structure_relaxed_by_PET_MAD": {"cell_angstrom": [[-5.048, 2.915, 0.0], [-1.683, -8.744, 0.0], [0.0, 0.0, 32.939]], "elements": ["Sn", "Sn", "Sn", "Sn", "Sn", "Zr", "Zr", "Zr", "Zr", "Zr", "C", "C", "C", "C", "C", "Zr", "Zr", "Zr", "Zr", "Zr", "Sn", "Sn", "Sn", "Sn", "Sn", "Zr", "Zr", "Zr", "Zr", "Zr", "C", "C", "C", "C", "C", "Zr", "Zr", "Zr", "Zr", "Zr", "Nb", "Nb", "Nb", "Nb", "Nb", "Nb", "Nb", "Nb", "Nb", "Nb", "Nb", "Nb", "Nb", "Nb", "Nb", "Nb", "Nb", "Nb", "Nb", "Nb", "Nb", "Nb", "Nb", "Nb"], "positions_angstrom": [[-1.683, -6.799, 5.5], [-5.049, -0.97, 5.5], [-3.366, -3.885, 5.5], [-5.049, -6.799, 5.5], [-1.683, -0.97, 5.5], [-5.048, -4.858, 8.073], [-3.365, -1.944, 8.073], [-1.683, -4.858, 8.073], [-1.683, 0.971, 8.073], [-5.048, 0.971, 8.073], [-3.366, -5.829, 9.316], [-1.683, -2.914, 9.316], [-5.048, -2.914, 9.316], [-0.0, 0.0, 9.316], [-3.366, 0.0, 9.316], [-1.683, -6.801, 10.563], [-5.048, -0.972, 10.563], [-3.366, -3.886, 10.563], [-3.366, 1.943, 10.563], [-1.683, -0.972, 10.563], [-5.043, -4.862, 12.994], [-3.367, -1.95, 12.994], [-1.683, -4.86, 12.992], [-1.681, 0.96, 12.99], [-5.044, 0.964, 12.989], [-1.698, -6.796, 15.429], [-5.062, -0.965, 15.438], [-3.377, -3.876, 15.438], [-3.372, 1.949, 15.43], [-1.69, -0.977, 15.432], [-3.39, -5.834, 16.638], [-1.688, -2.906, 16.657], [-5.072, -2.901, 16.636], [-0.003, 0.008, 16.628], [-3.368, -0.012, 16.628], [-5.067, -4.824, 17.958], [-3.386, -1.949, 17.952], [-1.746, -4.858, 17.933], [-1.696, 0.938, 17.941], [-5.012, 0.996, 17.93], [-4.308, -6.472, 20.522], [-3.591, -3.686, 20.534], [-4.918, -9.252, 20.568], [-6.82, -5.038, 20.569], [-6.042, -2.183, 20.649], [-7.57, -7.941, 20.62], [-5.84, -7.213, 22.822], [-5.261, -4.335, 22.802], [-4.703, -1.399, 22.825], [-3.312, -8.643, 22.803], [-2.73, -5.763, 22.824], [-2.164, -2.836, 22.806], [-4.29, -6.487, 25.109], [-3.729, -3.572, 25.109], [-4.851, -9.402, 25.109], [-6.814, -5.03, 25.109], [-6.253, -2.115, 25.109], [-7.375, -7.944, 25.109], [-5.833, -7.216, 27.439], [-5.272, -4.301, 27.439], [-4.711, -1.386, 27.439], [-3.309, -8.673, 27.439], [-2.748, -5.758, 27.439], [-2.187, -2.844, 27.439]]}, "structure_relaxed_by_DFT": {"cell_angstrom": [[-5.048, 2.915, 0.0], [-1.683, -8.744, 0.0], [0.0, 0.0, 32.939]], "elements": ["Sn", "Sn", "Sn", "Sn", "Sn", "Zr", "Zr", "Zr", "Zr", "Zr", "C", "C", "C", "C", "C", "Zr", "Zr", "Zr", "Zr", "Zr", "Sn", "Sn", "Sn", "Sn", "Sn", "Zr", "Zr", "Zr", "Zr", "Zr", "C", "C", "C", "C", "C", "Zr", "Zr", "Zr", "Zr", "Zr", "Nb", "Nb", "Nb", "Nb", "Nb", "Nb", "Nb", "Nb", "Nb", "Nb", "Nb", "Nb", "Nb", "Nb", "Nb", "Nb", "Nb", "Nb", "Nb", "Nb", "Nb", "Nb", "Nb", "Nb"], "positions_angstrom": [[-1.683, -6.799, 5.5], [-5.049, -0.97, 5.5], [-3.366, -3.885, 5.5], [-5.049, -6.799, 5.5], [-1.683, -0.97, 5.5], [-5.048, -4.858, 8.073], [-3.365, -1.944, 8.073], [-1.683, -4.858, 8.073], [-1.683, 0.971, 8.073], [-5.048, 0.971, 8.073], [-3.366, -5.829, 9.316], [-1.683, -2.914, 9.316], [-5.048, -2.914, 9.316], [-0.0, 0.0, 9.316], [-3.366, 0.0, 9.316], [-1.683, -6.801, 10.563], [-5.048, -0.972, 10.563], [-3.366, -3.886, 10.563], [-3.366, 1.943, 10.563], [-1.683, -0.972, 10.563], [-5.053, -4.862, 12.978], [-3.378, -1.954, 12.98], [-1.694, -4.864, 12.98], [-1.692, 0.957, 12.977], [-5.05, 0.969, 12.977], [-1.694, -6.823, 15.4], [-5.064, -0.987, 15.407], [-3.377, -3.901, 15.41], [-3.368, 1.926, 15.407], [-1.688, -1.001, 15.404], [-3.388, -5.861, 16.629], [-1.682, -2.93, 16.649], [-5.076, -2.922, 16.629], [0.001, -0.012, 16.628], [-3.368, -0.041, 16.631], [-5.059, -4.844, 17.927], [-3.38, -1.979, 17.92], [-1.742, -4.889, 17.903], [-1.69, 0.914, 17.922], [-5.016, 0.965, 17.911], [-4.278, -6.454, 20.501], [-3.624, -3.656, 20.539], [-4.9, -9.248, 20.554], [-6.786, -5.004, 20.553], [-6.08, -2.133, 20.626], [-7.509, -7.896, 20.621], [-5.822, -7.218, 22.769], [-5.265, -4.312, 22.747], [-4.696, -1.371, 22.752], [-3.277, -8.627, 22.754], [-2.73, -5.733, 22.772], [-2.169, -2.825, 22.744], [-4.279, -6.481, 24.994], [-3.718, -3.567, 24.994], [-4.84, -9.396, 24.994], [-6.803, -5.024, 24.994], [-6.242, -2.11, 24.994], [-7.364, -7.939, 24.994], [-5.822, -7.21, 27.324], [-5.261, -4.296, 27.324], [-4.7, -1.381, 27.324], [-3.298, -8.667, 27.324], [-2.737, -5.753, 27.324], [-2.176, -2.838, 27.324]]}, "notes_on_the_results": {"known_limit": "The work to part is the strained film's, while the metal's surface energy is the unstrained one. The contact angle, the cap on the work of adhesion and any interface energy therefore mix the two, and may be biased where the strain changes the film's area by over 5%, as it does in this cell. The size of that bias wasn't calculated. "}, "run_times": ["search of a film's placings with PET-MAD (64 atoms): 33 s on 16 vCPUs (AMD EPYC).", "r²SCAN+rVV10 relaxation of a slab, 5 runs (24 to 64 atoms): 42 to 181 s each on 16 vCPUs (Intel Xeon)."]}